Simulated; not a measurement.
{"formula": "ZrIr0.75Mn0.25Ge", "space_group": "Pnma", "property": "random alloy", "of": {"alloy": "ZrIr1-xMnxGe", "x": 0.25}, "method": {"name": "r²SCAN on a special quasirandom cell of 60 atoms, at 0 K and without the entropy of mixing", "program": "The DFT code, and icet 4.0 for the arrangement", "known_error": "We have no test on such alloys, and in our tests on eight alloys of two metals, the mixing energy missed the measured or fitted one by 17 meV per atom on average, and by 48 in Cu–Au."}, "notes": ["The cell's spins were started in the antiferromagnetic order that was found for ZrMnGe. No other start was tried, so a lower state may exist, and a real alloy's spins may be disordered. The mixing energy is taken from each end member's own lowest state, which for ZrIrGe has no moments.", "In our tests on metals, r²SCAN made strong magnets' moments 14% too large on average, and gave moments to many that have no magnetic order, which can also shift a mixing energy.", "The distances are means over each shared site's 4 nearest atoms."], "structure": {"cell": {"a": 6.6, "b": 3.998, "c": 7.643}, "sites": [["Zr", "4c", 0.0237, 0.25, 0.1841], [{"Ir": 0.75, "Mn": 0.25}, "4c", 0.149, 0.25, 0.5622], ["Ge", "4c", 0.268, 0.25, 0.8779]], "relaxed_in": "r²SCAN", "starting_structure": "one between the relaxed ZrIrGe and ZrMnGe, both begun in the structure of ZrIrGe, which is a calculated one from the Materials Project"}, "values": {"mixing_energy_meV_per_atom": 5.5, "interaction_parameter_eV_per_shared_site": 0.088, "formation_energy_eV_per_atom": -0.897, "net_spin_moment_μB_per_atom": null, "mean_sizes_of_spin_moments_in_atomic_spheres_μB": {"Zr": 0.06, "Mn": 3.36}, "density_g_per_cm3": 10.6, "volume_Å3_per_atom": 16.8, "volume_above_vegards_law_percent": -0.3, "mean_nearest_neighbour_distances_Å": {"Ir–Ge": 2.53, "Mn–Ge": 2.53}}, "ground_state": {"method": "r²SCAN", "program": "dft", "energy_above_hull_meV_per_atom": 6}, "notes_on_the_results": {"notes": ["The mixing energy takes the end members on the cell's own k-points, and would be 5.4 meV per atom with them on their usual meshes. In our tests on small cells of metals, the k-points left errors of up to 4 meV per atom in the mixing energy.", "The cell's net moment of 0.16 μB per atom doesn't count as a value, since it depends on how this one arrangement shares the atoms between the two directions of spin.", "The structure is the supercell's average, in ZrIrGe's symmetry, and the atoms lie up to 0.10 Å from its sites. A learned potential took the relaxation's first steps, and DFT finished it.", "The formation energy is relative to ω-Zr (lower in r²SCAN than its usual form), fcc Ir, antiferromagnetic δ-Mn (lower in r²SCAN than its usual form) and diamond Ge."]}, "run_times": {"this_property": ["r²SCAN single point, 9 runs (12 atoms): from 11 s (168 k-points, light settings) to 40 s (168 k-points, spin-polarised, light settings) on 4 vCPUs (AMD EPYC), summing to 3.1 min.", "r²SCAN single point, 4 runs: from 10 s (12 atoms, 450 k-points) to 27 s (24 atoms, 96 k-points, spin-polarised, light settings) on 16 vCPUs (AMD EPYC), summing to 75 s.", "r²SCAN relaxation (12 atoms, 200 k-points, 7 steps): 14 s on 16 vCPUs (AMD EPYC).", "r²SCAN single point with band energies (12 atoms, 224 k-points, bands at 210 k-points): 13 s on 16 vCPUs (AMD EPYC).", "r²SCAN single point with density of states (12 atoms, 108 k-points, 864-point k-mesh for the density of states): 12 s on 16 vCPUs (AMD EPYC).", "r²SCAN+SOC single point with density of states (12 atoms, 108 k-points, 864-point k-mesh for the density of states): 39 s on 16 vCPUs (AMD EPYC).", "The learned potential PET-OMat, first guess at the structure, which DFT may not use (12 atoms): 10 s on 4 vCPUs (AMD EPYC).", "r²SCAN single point, 8 runs (12 atoms, spin-polarised): from 17 s (54 k-points) to 34 s (168 k-points, light settings) on 4 vCPUs (AMD EPYC), summing to 3.5 min.", "r²SCAN single point, 14 runs: from 13 s (12 atoms, 168 k-points, spin-polarised, light settings) to 10 min (60 atoms, 120 k-points, spin-polarised) on 16 vCPUs (AMD EPYC), summing to 17 min.", "r²SCAN relaxation, 3 runs (spin-polarised, 6 steps): from 13 s (12 atoms, 200 k-points) to 9.1 min (60 atoms, 48 k-points) on 16 vCPUs (AMD EPYC), summing to 9.7 min.", "r²SCAN single point with band energies, 4 runs (12 atoms, 450 k-points, spin-polarised): from 27 s (bands at 22 k-points) to 1.7 min (bands at 619 k-points) on 16 vCPUs (AMD EPYC), summing to 3.7 min.", "The learned potential PET-OMat, relaxations of the shaken end members, with the choice of their supercell (60 atoms): 26 s on 4 vCPUs (AMD EPYC).", "icet and the learned potential PET-OMat, search for a special quasirandom structure, and its relaxation to start DFT from (60 atoms): 39 s on 4 vCPUs (AMD EPYC).", "Together these used 9.3 vCPU-hours.", "Of these, the runs added for a random alloy's supercell (methods run: r²SCAN, a learned potential) used 9.0 vCPU-hours.", "A calculation may also rest on runs that weren't added for it.", "Its runs, timed or not, include those on its pure end members."]}}